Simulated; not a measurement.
{"formula": "Li5ReO6", "space_group": "C2/m", "property": "dielectric response", "method": {"name": "r²SCAN perturbation theory, at 0 K", "program": "dft", "known_error": "In our tests against measurements, in r²SCAN, electronic permittivities under 5, in transition metals' compounds, were typically 10% off (4 crystals), and static ones from 20 to 40 were 16% off (20, mostly measured at room temperature)."}, "notes": ["The indices and the reflectance, at normal incidence, hold well below the gap and above the vibrations, and the polarisability is by Clausius and Mossotti's relation. A single permittivity is a mean over directions, and the single index and the reflectance follow from the mean electronic permittivity. The principal indices are listed lowest first, and the birefringence is their spread.", "Tensors have x along a and y in the plane of a and b, and a Born tensor is that of the atom at its site's listed position, with a row for each direction of the field. An element's sites are numbered in the structure's order.", "The listed frequencies are harmonic, at Γ and transverse, with each degenerate set given once. Stability away from Γ wasn't calculated.", "The values leave out spin–orbit coupling.", "The remaining notes are on the crystal's structure and ground state.", "The gap in r²SCAN is typically 20 to 30% too narrow, by our tests."], "structure": {"cell": {"a": 5.029, "b": 8.676, "c": 4.997, "beta": 110.03}, "sites": [["Li", "2a", 0, 0, 0], ["Li", "4g", 0, 0.3233, 0], ["Li", "4h", 0, 0.1663, 0.5], ["Re", "2d", 0, 0.5, 0.5], ["O", "4i", 0.2717, 0, 0.7266], ["O", "8j", 0.2304, 0.3468, 0.734]], "relaxed_in": "r²SCAN", "starting_structure": "a measured one from the Crystallography Open Database"}, "values": {"static_permittivity": 20.3, "electronic_permittivity": 4.13, "ionic_permittivity": 16.2, "refractive_index": 2.03, "principal_refractive_indices": [1.989, 2.046, 2.061], "birefringence": 0.072, "reflectance_below_the_gap": 0.116, "electronic_polarisability_Å3_per_formula_unit": 12.5, "static_permittivity_tensor": [[23.9, 0, -2.8], [0, 17.7, 0], [-2.8, 0, 19.4]], "electronic_permittivity_tensor": [[4.23, 0, -0.06], [0, 4.19, 0], [-0.06, 0, 3.97]], "born_charges_e": [{"site": "Li1", "mean": 1.2, "tensor": [[1.5, 0, 0.09], [0, 0.46, 0], [0.09, 0, 1.62]]}, {"site": "Li2", "mean": 1.24, "tensor": [[0.77, 0, -0.05], [0, 1.3, 0], [-0.04, 0, 1.64]]}, {"site": "Li3", "mean": 1.01, "tensor": [[1.32, 0, 0.03], [0, 1.32, 0], [-0.01, 0, 0.38]]}, {"site": "Re", "mean": 6.9, "tensor": [[7.18, 0, -0.05], [0, 7.12, 0], [-0.12, 0, 6.4]]}, {"site": "O1", "mean": -2.07, "tensor": [[-2.94, 0, 1.03], [0, -1.26, 0], [0.94, 0, -2.0]]}, {"site": "O2", "mean": -2.11, "tensor": [[-1.75, 0.71, -0.52], [0.64, -2.57, 0.89], [-0.44, 0.77, -2.02]]}], "infrared_active_frequencies_cm-1": [151, 208, 243, 252, 292, 305, 338, 341, 369, 380, 391, 398, 443, 444, 479, 626, 627, 693], "permittivity_that_each_adds": [3.66, 0.12, 0.01, 3.14, 3.25, 0.59, 0.0, 1.9, 0.67, 0.35, 0.51, 0.73, 0.01, 0.18, 0.18, 0.37, 0.37, 0.16], "other_optical_frequencies_cm-1": [274, 275, 285, 308, 323, 335, 411, 420, 431, 481, 492, 519, 644, 655, 814], "highest_polar_longitudinal_frequency_cm-1": 803}, "ground_state": {"method": "r²SCAN", "program": "dft", "energy_above_hull_meV_per_atom": 0, "magnetic_order": "none"}, "notes_on_the_results": {"notes": ["Of the 16.2 that the ions add to the mean permittivity, 3.66 comes from the vibration at 151 cm⁻¹ (kinetic energy 90% Li), 3.25 from that at 292 cm⁻¹ (50% Li and 41% O) and 3.14 from that at 252 cm⁻¹ (49% Li, 34% O and 16% Re). The polar vibrations' mean frequency, weighted by what each adds and taken over inverse squares, is 235 cm⁻¹.", "The lowest optical vibration's kinetic energy is 90% Li, and the highest one's 100% O.", "The structure's symmetry forbids piezoelectricity."]}, "run_times": {"this_property": ["r²SCAN DFPT Γ-point phonons, permittivity and Born charges with their ground state (12 atoms, 135 k-points, further k-points of its own for the field's response): 17 s on 16 vCPUs (AMD EPYC)."]}}